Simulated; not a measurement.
{"formula": "YbSb2S4", "space_group": "Pnma", "property": "surface energy and work function", "of": {"face": "(0 0 1)", "termination": "Sb, with S at 1.21 Å and S at 2.23 Å beneath it as cut"}, "method": {"name": "r²SCAN on a slab", "program": "dft", "known_error": "In our r²SCAN tests on four faces of Fe and Ni, work functions were 0.25 to 1.0 eV too low, and Fe's mean surface energy matched measurement; other magnets' are untested."}, "notes": ["The slab was started in the crystal's magnetic order, and no other was tried at the face.", "Its f electrons can settle in other orbitals than the crystal's, which isn't checked directly. In our tests that moved a metal's surface energy by about 0.1 J/m², and made an oxide's far too high.", "The surface stress is rough: in our test on one face of a metal, it went from 0.8 to 1.9 N/m with the mesh and the thickness.", "Layers, chains or molecules can stay where the learned potential left them, with forces under the limit, so the outer atoms' moves are unsure.", "The moments are sizes, for each element's outermost atoms, however deep those lie. Each is within a sphere whose radius is about 0.4 of its atom's shortest bond, so a change in that bond at the face changes the value by that alone.", "The cut isn't flat, but goes round some atoms.", "The cut breaks only long contacts, 8.7 Sb–S (3.20 Å) per nm², for the two new faces together.", "The slab is bare and stoichiometric. A learned potential (PET-OMat) chose its cut and starting positions, from which r²SCAN relaxed it, with its middle held. A reconstruction may have been missed, and no other thickness was tried.", "The values leave out spin–orbit coupling.", "The remaining notes are on the crystal's structure and ground state.", "r²SCAN binds trivalent Yb too weakly, by about 0.6 eV for each Yb atom beyond its usual error, and divalent YbCl₂ by 0.4, in our tests against measurement. It also puts Yb's filled 4f levels too high, which narrows the gap of a compound of divalent Yb or closes it."], "caution": "The crystal's structure or ground state is in some doubt; see the notes after the results.", "values": {"surface_energy_J_per_m2": 0.17, "work_function_eV": 4.74, "tensile_surface_stress_averaged_over_directions_N_per_m": 0.4, "outer_atoms_move_out_from_slab_middle_A": {"Sb": -0.2}, "moment_within_spheres_of_topmost_atoms_μB": {"Yb": 0.57}, "their_moment_within_spheres_in_the_crystal_μB": {"Yb": 0.49}}, "structure": {"cell": {"a": 12.37, "b": 3.718, "c": 14.744}, "sites": [["Yb", "4c", 0.224, 0.25, 0.1492], ["Sb", "4c", 0.3588, 0.25, 0.4447], ["Sb", "4c", 0.4498, 0.25, 0.8748], ["S", "4c", 0.1838, 0.25, 0.5267], ["S", "4c", 0.2785, 0.25, 0.7909], ["S", "4c", 0.4366, 0.25, 0.5959], ["S", "4c", 0.4564, 0.25, 0.2116]], "relaxed_in": "r²SCAN", "starting_structure": "a calculated one from the Materials Project", "slab": {"atoms": 28, "thickness_A": 14.7, "surface_cell": {"a": 3.72, "b": 12.37, "gamma": 90.0}}}, "ground_state": {"method": "r²SCAN", "program": "dft", "energy_above_hull_meV_per_atom": 64, "magnetic_order": "antiferromagnetic", "kind_of_order_is_decided_in_this_method": false}, "notes_on_the_results": {"notes": ["The remaining notes are on the crystal's structure and ground state.", "The crystal's relaxation moved far from the starting structure.", "The magnetic order is undecided, since the lowest states are too close to rank with confidence. Only some starts reach its moments, and DFT often gives such a metal moments that the real one lacks, so this one's may not be real.", "With an open 4f shell on Yb, the crystal may really have a gap: in our tests r²SCAN left none in NaYbS₂, to which HSE06 gave 2.2 eV."]}, "run_times": {"this_property": ["The learned potential PET-OMat, first guess at the structure, which DFT may not use (28 atoms): 9 s on 4 vCPUs (AMD EPYC).", "The learned potential PET-OMat, screening and relaxations of candidate slabs, 4 runs: from 65 s (at most 96 atoms, 1 face) to 5.8 min (at most 96 atoms, 8 faces) on 16 vCPUs, summing to 12 min.", "r²SCAN relaxation in a fixed cell, 3 runs (spin-polarised, cell with vacuum, 8 steps): from 2.5 min (28 atoms, 30 k-points) to 7.7 min (56 atoms, 20 k-points) on 16 vCPUs (Intel Xeon), summing to 14 min.", "r²SCAN single point, 6 runs (spin-polarised): from 90 s (28 atoms, 75 k-points, cell with vacuum) to 5.1 min (28 atoms, 60 k-points, cell with vacuum) on 16 vCPUs (Intel Xeon), summing to 25 min.", "Together these used 14 vCPU-hours.", "These runs were for 3 cuts of its faces together."]}}